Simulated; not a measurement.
{"formula": "Y4Ga2O9", "space_group": "P2_1/c", "property": "point defect", "of": {"defect": "interstitial Y"}, "method": {"name": "DD-RSH-CAM supercell at one k-point, with the atoms held where r²SCAN left them after a search in PBEsol, and corrected for its size", "program": "VASP 6.6.1, with our DFT code for the band gap and the permittivities, and pydefect 0.10.1 for the correction"}, "notes": ["Charges from +3 to +1 were calculated, in a supercell of 120 atoms whose images lie 11.4 Å apart. There, at one mean-value k-point, away from Γ, VASP relaxed nine defect structures with PBEsol, and then, with r²SCAN, the best at each charge that the defect held. A relaxation stops, often at its first step in the second functional, once it is predicted to gain under 4 meV more in the first or 8 meV in the second, and that gain is counted. One that runs out of steps may have up to 50 meV left. The size correction (after Kumagai and Oba) uses a static permittivity of 12.8 to 14.7 by axis.", "Only its likeliest places were calculated, so a lower one may have been missed. Only the nearest neighbours are listed, so longer bonds may be left out.", "In our tests on nine oxides of Zn, Cd or main-group metals, DD-RSH-CAM's gap was always wider than the measured one, by 0.7 eV on average. So this gap may be too wide, and levels may lie nearer one edge or both than is given.", "The remaining notes are on the crystal's structure and ground state.", "The gap in r²SCAN is typically 20 to 30% too narrow, by our tests."], "caution": "Some of these results are doubtful; see the notes after them.", "structure": {"cell": {"a": 7.359, "b": 10.535, "c": 11.307, "beta": 107.87}, "sites": [["Y", "4e", 0.0841, 0.115, 0.4095], ["Y", "4e", 0.236, 0.6183, 0.7201], ["Y", "4e", 0.2741, 0.1001, 0.7995], ["Y", "4e", 0.4079, 0.6309, 0.058], ["Ga", "4e", 0.0851, 0.6729, 0.3914], ["Ga", "4e", 0.4463, 0.1678, 0.1209], ["O", "4e", 0.0251, 0.5149, 0.3266], ["O", "4e", 0.0351, 0.2345, 0.7478], ["O", "4e", 0.1179, 0.7393, 0.5455], ["O", "4e", 0.1882, 0.0058, 0.6052], ["O", "4e", 0.3136, 0.2356, 0.9719], ["O", "4e", 0.3213, 0.7315, 0.387], ["O", "4e", 0.3342, 0.0009, 0.3915], ["O", "4e", 0.4333, -0.0018, 0.141], ["O", "4e", 0.4783, 0.2467, 0.7688]], "relaxed_in": "r²SCAN", "starting_structure": "a calculated one from the Materials Project"}, "values": {"host_band_gap_eV": 6.89, "stable_charges": null, "transition_levels": [{"charges": "+3/+1", "above_valence_band_eV": 5.41, "below_conduction_band_eV": 1.48}, {"charges": "+1/0", "above_valence_band_eV": null, "below_conduction_band_eV": null}]}, "ground_state": {"method": "r²SCAN", "program": "our DFT code", "energy_above_hull_meV_per_atom": 29, "magnetic_order": "none"}, "notes_on_the_results": {"notes": ["VASP then ran DD-RSH-CAM on three of the defect's structures and on the perfect cell, with the atoms held. Those are the states that were stable in r²SCAN or might become so, and the hybrid hasn't tested any other charge. The valence-band top is the perfect cell's highest level, moved by r²SCAN's step from its k-point to the true top, and the gap of 6.9 eV is DD-RSH-CAM's by our DFT code. DD-RSH-CAM's share of exact exchange falls from 100% at short range to 28% at long range, which is the inverse of the crystal's electronic permittivity, and is half way between at 0.3 Å.", "The study in r²SCAN has these doubts. No charge more negative than +1 was calculated. The defect may rearrange again to take more carriers, so which of those are stable isn't known. The hybrid ran only on its structures, so a level beside a charge of 0 isn't settled here either.", "As the Fermi level rises through the gap, the defect's charge seems to go from +3 to +1, then 0. (+3/+1) lies 5.41 eV above the valence-band top and 1.48 eV below the conduction-band bottom. It takes more than one electron at once (negative U), and there the charge +2 lies 0.23 eV higher. (+1/0) isn't settled: at a charge of 0, its electron might trap itself in so polar a crystal, and no distortion that would trap it was calculated. It isn't known whether the defect can turn negative.", "Counting from the valence-band top, the study from r²SCAN's energies, in HSE06's gap of 5.3 eV, has (+3/+1) at 4.07 eV; (+1/0) not settled. That puts (+3/+1) 1.27 eV below HSE06's conduction-band bottom. Not all of that study's levels are settled.", "At a charge of +3, it has 6 O at 2.14 to 2.53 Å. At a charge of +1, it has 6 O at 2.08 to 2.47 Å, and one O atom has moved 1.6 Å off its site.", "At a charge of +1, DD-RSH-CAM leaves a force of 0.8 eV/Å, net of any in the perfect cell, on an atom, so that state might gain up to some tenths of an eV by relaxing."], "on_the_method": {"known_error": "This sort of defect wasn't checked systematically, but donors' levels deeper than 0.1 eV were 0.4 eV from measured ones on average, and anion vacancies' 0.2 eV."}}, "run_times": {"this_property": ["Our DFT code, r²SCAN DFPT permittivity and Born charges with their ground state (60 atoms, 12 k-points, further k-points of its own for the field's response): 83 s on 16 vCPUs (AMD EPYC).", "Our DFT code, RPA@r²SCAN dielectric matrix at one q-point with its ground state (60 atoms, 2 k-points, 3,480 empty bands, 100 eV screening cutoff): 14 min on 16 vCPUs (Intel Xeon).", "Our DFT code, DD-RSH-CAM single point (60 atoms, 6 k-points): 3.6 min on 32 vCPUs (Intel Xeon).", "Our DFT code, DD-RSH-CAM's screened stand-in single point with band energies (60 atoms, 6 k-points, bands at 1 k-point): 3.6 min on 32 vCPUs (Intel Xeon).", "Our DFT code, r²SCAN single point (60 atoms, 12 k-points): 13 s on 16 vCPUs (Intel Xeon).", "Our DFT code, HSE06 single point with band energies (60 atoms, 6 k-points, bands at 1 k-point): 2.7 min on 32 vCPUs (Intel Xeon).", "Our DFT code, r²SCAN single point with band energies (60 atoms, 24 k-points, bands at 4 k-points): 22 s on 16 vCPUs (Intel Xeon).", "Our DFT code, r²SCAN DFPT Γ-point phonons, permittivity and Born charges with their ground state (60 atoms, 12 k-points, further k-points of its own for the field's response): 8.4 min on 16 vCPUs (Intel Xeon).", "pydefect, finite-size charge corrections, 15 runs: 2 to 4 s each on 4 vCPUs, summing to 44 s.", "Its runs, timed or not, include those on the perfect crystal, and the semilocal search for the defect's structures."]}}